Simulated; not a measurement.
{"formula": "NaCl·2H2O", "space_group": "P2_1/c", "property": "relaxed structure and formation energy", "method": {"name": "r²SCAN+rVV10", "program": "dft", "known_error": "On layered crystals in our tests, it missed measured formation enthalpies by 0.08 eV per atom and volumes by 1.9% on average. Its competing phases and elements may have used one too. Put on one zero, their energies agreed within 0.13 meV per atom in nine of ten, but about one magnetic run in fifty ended in another state."}, "notes": ["The hull is built from a list of measured and predicted phases of these elements, in the same method. Most of those were relaxed by a learned potential and then loosely by DFT, which in a few left the potential's cell as it was.", "The formation energy leaves out zero-point energy, which matters with so much hydrogen.", "A label such as O1 counts that element's sites, in the structure's order.", "The formation energy is relative to bcc Na, O₂ molecules, H₂ molecules and Cl₂ molecules.", "Our list of phases has no other structure of this formula, so none was compared.", "The gap in r²SCAN+rVV10 is typically 20 to 30% too narrow, by our tests."], "values": {"formation_energy_eV_per_atom": -1.332, "energy_above_hull_meV_per_atom": 6, "cohesive_energy_eV_per_atom": 3.52, "band_gap_eV": 5.69, "gap_is_direct": false, "least_direct_gap_eV": 5.71, "density_g_per_cm3": 1.72, "volume_Å3_per_atom": 11.43, "magnetic_order": "none", "dimensions_of_bonding": 2, "is_polar": false, "nearest_neighbours_Å": {"O–H": 0.97, "H–Cl": 2.18, "Na–O": 2.35}, "neighbours": {"Na": "4 O (3 at 2.35 and 1 at 2.42 Å) and 2 Cl at 2.77 Å [NaO₄Cl₂ octahedron, angles 83 to 96°]", "O1 and O2": "2 H at 0.97 to 0.98 Å (103 to 106° apart) and 2 Na at 2.35 to 2.42 Å (Na–O–Na 95 to 98°)", "H1, H2 and H4": "1 O at 0.97 to 0.98 Å, facing 1 Cl at 2.18 to 2.21 Å (O–H···Cl 171 to 177°)", "H3": "1 O at 0.97 Å, facing 1 Cl at 2.41 Å (O–H···Cl 149°)", "Cl": "3 H (1 at 2.18, 1 at 2.20 and 1 at 2.21 Å) (bonded to other atoms) and 2 Na at 2.77 Å (Na–Cl–Na 81°)"}, "shortest_distances_of_other_pairs_Å": {"Na–Na": 3.47}, "lowest_mixture_of_other_formulas": [{"formula": "H2O", "space_group": "R-3", "share_of_atoms": 0.75, "formation_energy_eV_per_atom": -1.067, "structure_is_from": "the Materials Project"}, {"formula": "NaCl", "space_group": "Fm-3m", "share_of_atoms": 0.25, "formation_energy_eV_per_atom": -2.147, "structure_is_from": "the Materials Project"}], "energy_above_that_mixture_meV_per_atom": 6}, "measured": ["Measured at an unlisted temperature: a = 6.331 Å, b = 10.118 Å, c = 6.503 Å and β = 114.41° (Klewe and Pedersen, Acta Crystallographica B, 1974; COD 9011148). The relaxed volume is 3.6% smaller. In the measured cell, the relaxed fractional coordinates put every atom but H within 0.04 Å of its measured place, and every H within 0.21 Å. A measured place of H is often rough, above all where it was found with X-rays, which hardly see H and put it too near the atom that it is bonded to.", "Measured: density 1.654 g/cm³ (hydrohalite, X-ray density).", "Measured: density 1630 kg/m³ (monoclinic, 273 K).", "Measured: volume 11.84 Å³/atom (150 K, diffraction).", "Measured: volume 11.85 Å³/atom (diffraction)."], "structure": {"cell": {"a": 6.281, "b": 10.021, "c": 6.423, "beta": 115.24}, "sites": [["Na", "4e", 0.0183, 0.1692, 0.4535], ["O", "4e", 0.2156, 0.6785, 0.8296], ["O", "4e", 0.2319, 0.0101, 0.7345], ["H", "4e", 0.2248, 0.5874, 0.7798], ["H", "4e", 0.2527, 0.0418, 0.8856], ["H", "4e", 0.3744, 0.6955, 0.9451], ["H", "4e", 0.386, 0.5212, 0.2536], ["Cl", "4e", 0.2904, 0.122, 0.2159]], "relaxed_in": "r²SCAN+rVV10", "before_relaxation": {"source": "a measured one from the Crystallography Open Database", "space_group": "P2_1/c", "cell": {"a": 6.331, "b": 10.118, "c": 6.503, "beta": 114.41}, "sites": [["Na", "4e", 0.0237, 0.17, 0.455], ["O", "4e", 0.214, 0.6795, 0.8272], ["O", "4e", 0.2278, 0.0085, 0.732], ["H", "4e", 0.216, 0.607, 0.78], ["H", "4e", 0.262, 0.036, 0.861], ["H", "4e", 0.349, 0.704, 0.925], ["H", "4e", 0.361, 0.52, 0.251], ["Cl", "4e", 0.2921, 0.1219, 0.2135]]}}, "notes_on_the_results": {"notes": ["DFT reaches this structure both by itself and after a learned potential has taken the relaxation's first steps. No distortion of lower symmetry was looked for, except any that an order of spins or orbitals brings, so the crystal may be unstable against one.", "Through its 4 O and 2 Cl, Na shares edges with 3 Na.", "The strongest bonds, judged by their lengths, form layers, and the shortest contact between those is H–Cl at 2.20 Å. Between atoms other than H it is O–Cl at 3.17 Å.", "The relaxed crystal is itself among the listed phases, one from the Materials Project, and the Materials Project or the COD lists a sample in its space group.", "No moments survive from a start with parallel spins.", "The band gap is indirect, from a point near k = (0.32, 0, −0.2) to Γ. The least direct gap lies at Γ. Here k is in the reciprocal axes of the conventional cell."]}, "run_times": {"relaxation_and_ground_state": ["The learned potential PET-MAD, first guess at the structure, which DFT may not use (32 atoms): 15 s on 4 vCPUs (Intel Xeon).", "r²SCAN+rVV10 single point, 2 runs (32 atoms, 32 k-points, spin-polarised): 11 to 12 s each on 16 vCPUs (AMD EPYC).", "r²SCAN+rVV10 relaxation, 4 runs (32 atoms): from 8 s (18 k-points, 5 steps) to 20 s (32 k-points, 9 steps) on 16 vCPUs (AMD EPYC), summing to 52 s.", "r²SCAN+rVV10 single point with band energies, 3 runs (32 atoms, 32 k-points): from 7 s (bands at 10 k-points) to 14 s (bands at 87 k-points) on 16 vCPUs (AMD EPYC), summing to 29 s.", "Together these used 29 vCPU-minutes."]}}